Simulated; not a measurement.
{"formula": "InSbTe3", "space_group": "R3m", "property": "refractive index and optical absorption", "method": {"name": "r²SCAN+rVV10 by independent particles, moved to HSE06's gap, without excitons, local fields, phonons or spin–orbit coupling", "program": "dft", "known_error": "In our tests on 54 crystals with direct gaps over 1.2 eV, it missed the refractive index measured below the gap by 3% on average, while Abbe numbers were about a quarter too high, and absorption near the edge was often only half the measured."}, "notes": ["Local fields would lower the index and the absorption most for light polarised perpendicular to its layers. In our tests on four layered semiconductors, that index less the one within the layers was 0.2 to 0.6 too high, so a large birefringence may be half the real one, and a small one many times too small or of the wrong sign. If p, d or f levels of Sb and Te form a band edge, spin–orbit coupling mixes them, which can shrink the spread between polarisations.", "Coordinates of k are in the reciprocal axes of the conventional cell.", "The remaining notes are on the crystal's structure and ground state.", "Without spin–orbit coupling, a narrow gap in r²SCAN+rVV10 of a compound of Sb, Te, Hg or Tl can be too wide as well as too narrow.", "With spin–orbit coupling a gap in r²SCAN+rVV10 is usually too narrow, so it needn't be nearer the real one than the gap without."], "caution": "Some of these results are doubtful; see the notes after them.", "structure": {"cell": {"a": 4.277, "c": 30.42}, "sites": [["In", "3a", 0, 0, 0], ["Sb", "3a", 0, 0, 0.205], ["Te", "3a", 0, 0, 0.3826], ["Te", "3a", 0, 0, 0.604], ["Te", "3a", 0, 0, 0.8165]], "relaxed_in": "r²SCAN+rVV10", "starting_structure": "a calculated one, made by putting other elements into a structure from the Materials Project or the Crystallography Open Database and relaxing it with the learned potential PET-OMat"}, "values": {"refractive_index_at_long_wavelengths": 4.97, "electronic_permittivity": 24.7, "refractive_index_at_589_nm": 4.47, "refractive_index_at_589_nm_by_polarisation": {"across c": 4.38, "along c": 4.68}, "birefringence_at_long_wavelengths": 0.145, "birefringence_at_589_nm": 0.293, "abbe_number": null, "onset_of_direct_absorption_at_1_per_μm_eV": 0.98, "onset_above_band_gap_eV": 0.69, "onset_of_direct_absorption_at_10_per_μm_eV": 1.3, "direct_absorption_at_589_nm_per_μm": 59, "efficiency_of_an_ideal_solar_cell_0.5_μm_thick_by_direct_absorption_percent": 3.3}, "ground_state": {"method": "r²SCAN+rVV10", "program": "dft", "energy_above_hull_meV_per_atom": 12, "magnetic_order": "none"}, "notes_on_the_results": {"notes": ["Every transition is moved up by 0.12 eV, which makes the least direct gap 0.87 eV, as in HSE06. The band gap in HSE06 is 0.30 eV, and without phonons nothing is absorbed between the two.", "The transition across r²SCAN+rVV10's least direct gap, at the zone-boundary point k = (0, 0, 1.5), is allowed: its Kane energy 2|p|²/m is 1.2 eV, as a mean over polarisations (0.00 across c and 3.7 along c).", "Some polarisation reaches 1 per μm at 0.89 eV, and at 1.00 eV all of them do, a spread of 0.12 eV. By axis, it is first reached at 1.00 eV across c and 0.89 eV along c.", "Up to 8 eV, the mean ε₂, smoothed, has peaks of 49 at 1.5 eV, 29 at 2.8 eV and 5.0 at 7.4 eV.", "Light of 589 nm lies above the direct gap, so the index there is the real part of a complex one, which we haven't tested and which can change fast with the wavelength. The mean index doesn't rise from 656 nm to 486, where it is 4.49 and 4.38, so it has no Abbe number.", "Sunlight (AM1.5G) offers 69.0 mA/cm² above the band gap of 0.30 eV, of which a film 500 nm thick on a mirror, with no reflection at its front, absorbs 50.1. With only the radiative loss of a perfect absorber with that gap, a film's efficiency would be 3.3%. That counts only direct absorption. With so indirect a gap a real film also absorbs with a phonon's help, as silicon does, and could be far more efficient.", "Spin–orbit coupling, which is left out, narrows the least direct gap by 0.20 eV, and may move the onsets by as much. A solar cell's efficiency could be far from this one.", "The onsets share the error of HSE06's gap. In our tests on 27 semiconductors to which it gave under 1 eV, HSE06 missed the measured gap by 0.2 eV on average."]}, "run_times": {"this_property": ["HSE06 single point with band energies, 2 runs (5 atoms, 100 k-points): 43 s (bands at 3 k-points) and 72 s (bands at 8 k-points) on 16 vCPUs (AMD EPYC).", "r²SCAN+rVV10 single point with independent-particle optics, 2 runs (5 atoms, 256 k-points): 28 s (1 k-point for the optics, 9 empty bands) and 3.5 min (29 empty bands) on 4 vCPUs.", "Together these used 47 vCPU-minutes."]}}